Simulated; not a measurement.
{"formula": "CaTiO3", "space_group": "Pm-3m", "property": "band gap under pressure", "method": {"name": "r²SCAN, from cells of slightly less and more volume with the shape and atoms relaxed, at 0 K", "program": "dft", "known_error": "In our tests of r²SCAN on nine mostly stiff crystals without moments, the gap's dE/d ln V was on average 1.0 eV from the measured one and its dE/dP 7 meV per GPa, though a soft crystal's error per GPa can be many times that."}, "notes": ["The remaining notes are on the crystal's structure and ground state.", "The gap in r²SCAN is typically 20 to 30% too narrow, by our tests."], "values": {"gap_slope_with_pressure_meV_per_GPa": 10.9, "gap_slope_with_log_volume_eV": -2.13, "least_direct_gap_slope_with_log_volume_eV": -1.58, "hydrostatic_bulk_modulus_GPa": 195}, "measured": ["Measured on CaTiO3 (orthorhombic perovskite, Pnma): bulk modulus 170.9 GPa (single crystal, single-crystal XRD equation of state)."], "structure": {"cell": {"a": 3.852}, "sites": [["Ca", "1a", 0, 0, 0], ["Ti", "1b", 0.5, 0.5, 0.5], ["O", "3c", 0, 0.5, 0.5]], "relaxed_in": "r²SCAN", "starting_structure": "a calculated one from the Materials Project"}, "ground_state": {"method": "r²SCAN", "program": "dft", "energy_above_hull_meV_per_atom": 66, "band_gap_eV": 2.33, "magnetic_order": "none"}, "notes_on_the_results": {"notes": ["With 2% less and more volume (steps of 0.02 in ln V), and the shape and atoms relaxed, the pressure changes by +4.07 and −3.73 GPa, which is a bulk modulus of 195 GPa.", "The r²SCAN gap changes by +42 meV when squeezed and by −43 meV when stretched, so dE/d ln V is −2.13 eV and dE/dP is 10.9 meV per GPa.", "The least direct gap changes by +30 meV when squeezed and by −33 meV when stretched, so its dE/d ln V is −1.58 eV and its dE/dP is 8.1 meV per GPa.", "The remaining notes are on the crystal's structure and ground state.", "The crystal lies 66 meV per atom above another structure of this formula, a measured one (COD 1567488) in space group Pnma."]}, "run_times": {"this_property": ["r²SCAN relaxation in a fixed cell, 3 runs (5 atoms, 686 k-points, 1 step): 3 s each on 4 vCPUs (AMD EPYC), summing to 9 s.", "r²SCAN single point with band energies, 3 runs (5 atoms, 256 k-points, bands at 36 k-points): 2 to 3 s each on 4 vCPUs (AMD EPYC), summing to 8 s.", "Together these used 68 vCPU-seconds."]}}